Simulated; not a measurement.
{"formula": "Sr2CeThN4", "space_group": "P2/m", "property": "refractive index and optical absorption", "method": {"name": "r²SCAN by independent particles, moved to HSE06's gap, without excitons, local fields, phonons or spin–orbit coupling", "program": "dft", "known_error": "In our tests on 54 crystals with direct gaps over 1.2 eV, it missed the refractive index measured below the gap by 3% on average, while Abbe numbers were about a quarter too high, and absorption near the edge was often only half the measured."}, "notes": ["r²SCAN misplaces the f levels of Ce, so the transitions from or to them are unreliable.", "The onsets share the error of HSE06's gap. In our three tests on gaps that end in an empty f level, HSE06 without spin–orbit coupling lay 0 to 1.1 eV above the measured optical gap.", "Coordinates of k are in the reciprocal axes of the conventional cell.", "The remaining notes are on the crystal's structure and ground state.", "The gap in r²SCAN is typically 20 to 30% too narrow, by our tests.", "With spin–orbit coupling a gap in r²SCAN is usually too narrow, so it needn't be nearer the real one than the gap without."], "caution": "Some of these results are doubtful; see the notes after them.", "values": {"refractive_index_at_long_wavelengths": 2.65, "electronic_permittivity": 7.03, "refractive_index_at_589_nm": 3.21, "refractive_index_at_589_nm_by_polarisation": {"perpendicular to the ab plane": 2.89, "along a": 3.33, "along b": 3.39}, "birefringence_at_long_wavelengths": 0.214, "birefringence_at_589_nm": 0.491, "abbe_number": null, "onset_of_direct_absorption_at_1_per_μm_eV": 1.97, "onset_above_band_gap_eV": 0.17, "onset_of_direct_absorption_at_10_per_μm_eV": 2.34, "direct_absorption_at_589_nm_per_μm": 3.4, "efficiency_of_an_ideal_solar_cell_0.5_μm_thick_by_direct_absorption_percent": 22.2}, "structure": {"cell": {"a": 6.376, "b": 3.685, "c": 6.4, "beta": 109.38}, "sites": [["Sr", "1a", 0, 0, 0], ["Sr", "1e", 0.5, 0.5, 0], ["Ce", "1f", 0, 0.5, 0.5], ["Th", "1g", 0.5, 0, 0.5], ["N", "2m", 0.233, 0, 0.7082], ["N", "2n", 0.2599, 0.5, 0.2902]], "relaxed_in": "r²SCAN", "starting_structure": "a calculated one from the Alexandria database"}, "ground_state": {"method": "r²SCAN", "program": "dft", "energy_above_hull_meV_per_atom": 5, "magnetic_order": "none"}, "notes_on_the_results": {"notes": ["Every transition is moved up by 0.59 eV, which makes the least direct gap 1.81 eV, as in HSE06. That is also its band gap.", "The transition across r²SCAN's least direct gap, at the zone-boundary point k = (0.5, 0.5, −0.5), is weak: its Kane energy 2|p|²/m is 0.15 eV, as a mean over polarisations. No transition at that point up to 3.0 eV higher has a mean Kane energy of 1 eV.", "Some polarisation reaches 1 per μm at 1.89 eV, and at 2.21 eV all of them do, a spread of 0.32 eV. The first polarisation lies at 7° from a and the last nearly perpendicular to the ab plane, 78° apart.", "Up to 9 eV, the mean ε₂, smoothed by 0.1 eV, has peaks of 6.0 at 2.7 eV, 5.5 at 4.3 eV and 5.4 at 6.6 eV.", "Light of 589 nm lies above the direct gap, so the index there is the real part of a complex one, which we haven't tested and which can change fast with the wavelength. The mean index rises by 0.2744 from 656 to 486 nm, for an Abbe number of 8.1, which doesn't count, since the crystal absorbs at or near those wavelengths.", "Sunlight (AM1.5G) offers 19.5 mA/cm² above the band gap of 1.81 eV, of which a film 500 nm thick on a mirror, with no reflection at its front, absorbs 16.1. With only the radiative loss of a perfect absorber with that gap, a film's efficiency would be 22.2%.", "Spin–orbit coupling, which is left out, narrows the least direct gap by 0.29 eV, and may move the onsets by as much. The absorption at 589 nm could then be much stronger."]}, "run_times": {"this_property": ["HSE06 single point with band energies (8 atoms, 120 k-points, bands at 6 k-points): 2.8 min on 16 vCPUs (Intel Xeon).", "r²SCAN single point with independent-particle optics (8 atoms, 120 k-points, 60-point k-mesh for the optics, 95 bands, k·p interpolation between the k-points): 96 s on 4 vCPUs (Intel Xeon).", "r²SCAN single point with independent-particle optics (8 atoms, 120 k-points, 1 k-point for the optics, 46 empty bands): 41 s on 4 vCPUs (Intel Xeon).", "Together these used 53 vCPU-minutes."]}}